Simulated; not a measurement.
{"step": "CH2OH* → HCHO* + H*", "face": "TaSi₂(10-12)", "about": "Part of a network of reactions for the thermal atomic layer deposition of TaSi2 on itself. The slab was cut from the crystal at rev-vdW-DF2's lattice (a = 4.800, c = 6.586 Å), and is 7.6 Å thick, with its lowest 52% of atoms held and Si outermost. In rev-vdW-DF2 it had the lowest surface energy of 24 endings of 6 low-index faces that aren't polar, each in its smallest cell, at chemical potentials midway between those of the film's equilibria with its two neighbouring solids. In rev-vdW-DF2's tests of this slab with Cl, CO and an adatom, a finer k-mesh than the energies' moved an energy of adsorption by up to 0.009 eV (0.6%), a wider cell (where the site was the same) by 0.01 eV (0.7%), and more held layers by 0.06 eV (3.8%), where the percentages are of those energies' mean size.", "method": "Plane-wave PAW DFT in our DFT code. rev-vdW-DF2 made the structures and vibrations, from starts that learned potentials proposed, and r²SCAN+rVV10, optB88-vdW and RPBE are single points on those structures. optB88-vdW is close kin to rev-vdW-DF2, so their agreement shows little, and RPBE has no dispersion, so it binds large fragments too weakly. A star marks what is adsorbed. Each fragment is alone in its cell on a clean face, where a film that grows is crowded and rough. Energies are electronic, with no zero-point energy unless they say so. The slab is Ta27Si60, with its lowest 45 atoms held, in a cell of 1.53 nm² by 22.5 Å, with a dipole correction. Its k-mesh is 2×2 shifted for structures and 3×3 shifted for energies, which are extrapolated from a Gaussian smearing of 0.2 eV. Each energy had a search for lower electronic states. rev-vdW-DF2's also tested for a magnet, and the other methods have spin only where it found one. Wavenumbers are with the slab held still, so by the reduced mass the stretch of a bond to one of its atoms is too low, by up to about half where that atom is much the lighter. Reactants and products are each at their lowest found, and apart, from runs that aren't among those timed here. Atoms count as bonded within 1.22 times the sum of their covalent radii plus 0.1 Å, and hollows of different stacking aren't told apart.", "search": "The learned potential PET-MAD began 18 scans and 40 guesses with the bonds half made, and refined the lowest, which it also tried at 24 other places. Another learned potential climbed from 32 copies of the lowest tops. DFT tried 4 of the lowest paths, and a lower one may exist. Moves between sites and conformers are taken to be faster than the step. One calculator jumped between all these structures, which is the likely cause of any warning on its trajectory's energy.", "known_errors": ["Against 15 barriers of small molecules on Ru, Rh, Ir and NiAl, derived from measurements (three are those of functionals that match molecular beams, one of them RPBE), the mean absolute error was 0.41 eV (46% of the mean size) in rev-vdW-DF2, 0.50 (55%) in r²SCAN+rVV10, 0.35 (39%) in optB88-vdW and 0.16 (18%) in RPBE. On average rev-vdW-DF2 put the 7 from the gas 0.56 eV (77%) too low, the 5 splittings on the surface 0.29 eV (31%) too low and the 3 recombinations 0.28 eV (22%) too high. In rev-vdW-DF2, 29 differences between them of over 0.2 eV (0.87 on average) were 58% off, and 86% had the right sign. So rev-vdW-DF2 missed our pass mark (0.2 eV and 25%, with differences under 50% off and 85% right in sign). RPBE met it. Trends between faces are barely tested. No measured case had a halogen, a precursor or a large ligand, or was on Mo or a silicide.", "A random 162 steps were searched again on PET-MAD alone, about three times as hard and from another seed. In rev-vdW-DF2 its top was over 0.1 eV lower (about 14% of a typical barrier) in 24, and that much higher in 11. Only 10 of the lower ones were converged saddles that lead to the products, and those were at most 0.5 eV lower.", "As a test of the program alone, VASP made r²SCAN+rVV10 single points on the same structures for 1099 steps of smaller fragments without spin. Its barriers differed from our DFT code's by a mean 0.004 eV (0.6% of their mean size), and by at most 0.03."], "outcome": "The top is a saddle that was converged on DFT's forces, with a negative curvature along its mode. DFT relaxations from its two sides gave the structures before and after it. Those could stop at 0.05 eV/Å, so either may be a shelf and no true minimum.", "top_above_the_reactants_eV": {"rev-vdW-DF2": 0.75, "r²SCAN+rVV10": 0.89, "optB88-vdW": 0.78, "RPBE": 0.84, "range": "0.14 eV, 17% of their mean size (0.14 eV without RPBE)"}, "reaction_energy_eV": {"rev-vdW-DF2": -0.61, "r²SCAN+rVV10": -0.65, "optB88-vdW": -0.68, "RPBE": -0.43, "range": "0.25 eV, 42% of their mean size (0.07 eV without RPBE)", "signs": "agree"}, "rates": {"about": "By transition-state theory, at kT/h over the highest in free energy of the top and the two sides, with no tunnelling, diffusion or count of equivalent paths. Where two fragments meet, a constant is per site, and is to be multiplied by both coverages. The adsorbate's atoms vibrate harmonically on a rigid slab, with imaginary modes and those under 50 cm⁻¹ raised to that, which understates the entropy of what is loosely bound.", "°C": [200, 300, 400], "forward": {"rev-vdW-DF2_zero_point_change_to_the_top_eV": -0.2, "rev-vdW-DF2_prefactor_over_the_top_at_300_°C_per_s": "4.4e+12", "log10_rate_constant_per_s": {"rev-vdW-DF2": [6.7, 7.8, 8.5], "r²SCAN+rVV10": [5.3, 6.6, 7.5], "optB88-vdW": [6.4, 7.6, 8.4], "RPBE": [5.7, 7.0, 7.8], "range": [1.4, 1.2, 1.0], "range_without_RPBE": [1.4, 1.2, 1.0]}}, "backward": {"rev-vdW-DF2_zero_point_change_to_the_top_eV": -0.08, "rev-vdW-DF2_prefactor_over_the_top_at_300_°C_per_s": "1.2e+13", "log10_rate_constant_per_s": {"rev-vdW-DF2": [-0.6, 1.8, 3.5], "r²SCAN+rVV10": [-2.5, 0.3, 2.2], "optB88-vdW": [-1.6, 1.0, 2.9], "RPBE": [0.3, 2.6, 4.2], "range": [2.8, 2.3, 2.0], "range_without_RPBE": [1.9, 1.5, 1.3]}}}, "in_rev-vdW-DF2": {"apart": {"CH2OH*": "C to 1 Si; O to 1 Ta", "HCHO*": "C to 1 Si; O to 2 Ta", "H*": "H to 1 Si and 1 Ta"}, "along_the_path": {"before": {"eV_against_the_top_on_the_structures_mesh": -0.74, "parting_O4–H5_Å": 0.99, "bonded": "C to 1 Si; O to 1 Ta"}, "top": {"eV_against_the_top_on_the_structures_mesh": 0.0, "parting_O4–H5_Å": 1.43, "bonded": "C to 1 Si; O to 1 Ta; H to 1 Ta"}, "after": {"eV_against_the_top_on_the_structures_mesh": -0.72, "parting_O4–H5_Å": 2.87, "bonded": "C to 1 Si; O to 1 Ta; H to 1 Si and 1 Ta"}}, "at_the_top": {"bonds_to_the_slab_Å": {"C1–Si(s)": [1.92], "O4–Ta(s)": [2.13], "H5–Ta(s)": [2.22]}, "own_bonds_Å": {"C1–H2": 1.1, "C1–H3": 1.1, "C1–O4": 1.44}, "bader_charge_e": -1.14, "bader_charges_e": {"C1": -0.2, "H2": 0.04, "H3": 0.03, "O4": -1.03, "H5": 0.03}, "work_function_eV": {"clean": 4.94, "with_it": 4.78}, "d_band_centre_of_the_bonded_atoms_when_clean_eV": 0.59, "largest_move_of_a_slab_atom_Å": 0.31, "wavenumbers_cm-1": "1284i 172 245 263 401 554 690 769 914 923 1140 1192 1395 2906 2959", "structure_Å": "C1 0.00 0.00 1.23; H2 0.75 -0.55 1.82; H3 -0.51 0.72 1.90; O4 -0.96 -0.92 0.68; H5 -1.92 -0.08 0.04; Si(s) 0.75 0.81 -0.34; Ta(s) -0.33 -1.89 -1.12; Ta(s) -3.29 -0.71 -1.59"}}, "notes_on_the_results": {"doubts": ["HCHO* moves an atom of the slab by 1.34 Å, so it doesn't simply lie on the face as that was cut."]}, "run_times": ["a search for a fragment's poses with the learned potential PET-MAD (92 atoms): 179 s on 16 vCPUs (AMD EPYC).", "a search for a step's saddles with the learned potential PET-MAD (92 atoms): 649 s on 16 vCPUs (AMD EPYC).", "rev-vdW-DF2 search for a saddle and its ends in our DFT code, with the learned potential PET-MAD choosing the steps, 2 runs (92 atoms): 444 to 705 s each on 16 vCPUs (AMD EPYC).", "rev-vdW-DF2 relaxation of a slab in our DFT code (87 atoms): 36 s on 16 vCPUs (AMD EPYC).", "rev-vdW-DF2 single point on a slab in our DFT code, with a search for lower electronic states, 3 runs (87 to 92 atoms): 24 to 279 s each on 16 vCPUs (AMD EPYC).", "r²SCAN+rVV10 single point on a slab in our DFT code, with a search for lower electronic states, 2 runs (87 to 92 atoms): 109 to 148 s each on 16 vCPUs (AMD EPYC).", "optB88-vdW single point on a slab in our DFT code, with a search for lower electronic states, 2 runs (87 to 92 atoms): 45 to 57 s each on 16 vCPUs (AMD EPYC).", "RPBE single point on a slab in our DFT code, with a search for lower electronic states, 2 runs (87 to 92 atoms): 39 to 55 s each on 16 vCPUs (AMD EPYC).", "searches for saddles and their ends with a learned potential, and not DFT (92 atoms): 20 s on one shared H100.", "rev-vdW-DF2 force constants of an adsorbate by finite differences in our DFT code (92 atoms): 469 s on 16 vCPUs (AMD EPYC)."]}